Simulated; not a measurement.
{"formula": "La3Cr2N6", "space_group": "I4/mmm", "property": "surface energy and work function", "of": {"face": "(1 0 1)", "termination": "CrN, with N at 0.37 Å beneath it as cut"}, "method": {"name": "r²SCAN on a slab", "program": "dft", "known_error": "In our r²SCAN tests on four faces of Fe and Ni, work functions were 0.25 to 1.0 eV too low, and Fe's mean surface energy matched measurement; other magnets' are untested."}, "notes": ["The slab was started in the crystal's magnetic order, and no other was tried at the face.", "The surface stress is rough: in our test on one face of a metal, it went from 0.8 to 1.9 N/m with the mesh and the thickness.", "The moments are sizes, for each element's outermost atoms, however deep those lie. Each is within a sphere whose radius is about 0.4 of its atom's shortest bond, so a change in that bond at the face changes the value by that alone.", "The cut breaks 20.4 La–Cr (3.14 to 3.40 Å), 20.4 La–N (2.59 to 2.73 Å), 12.7 La–La (3.85 to 3.90 Å) and 5.1 Cr–N (1.95 Å) bonds per nm², for the two new faces together.", "The slab is bare and stoichiometric. A learned potential (PET-OMat) chose its cut and starting positions, from which r²SCAN relaxed it. A reconstruction may have been missed, and no other thickness was tried.", "The remaining notes are on the crystal's structure and ground state.", "r²SCAN can give a metal moments that are too large, or that the real one lacks, and can choose the wrong order."], "structure": {"cell": {"a": 3.846, "c": 20.055}, "sites": [["La", "2a", 0, 0, 0], ["La", "4e", 0, 0, 0.1802], ["Cr", "4e", 0, 0, 0.3982], ["N", "4e", 0, 0, 0.3066], ["N", "8g", 0, 0.5, 0.0866]], "relaxed_in": "r²SCAN", "starting_structure": "a calculated one from the Materials Project", "slab": {"atoms": 33, "thickness_A": 11.3, "surface_cell": {"a": 3.85, "b": 10.39, "gamma": 100.7}}}, "values": {"surface_energy_J_per_m2": 1.01, "work_function_eV": 3.6, "tensile_surface_stress_averaged_over_directions_N_per_m": 2.3, "outer_atoms_move_out_from_slab_middle_A": {"Cr": -0.12, "N": 0.28}, "moment_within_spheres_of_topmost_atoms_μB": {"Cr": 0.48}, "their_moment_within_spheres_in_the_crystal_μB": {"Cr": 1.22}}, "ground_state": {"method": "r²SCAN", "program": "dft", "energy_above_hull_meV_per_atom": 111, "magnetic_order": "antiferromagnetic"}, "run_times": {"this_property": ["The learned potential PET-OMat, first guess at the structure, which DFT may not use (11 atoms): 10 s on 4 vCPUs (Intel Xeon).", "The learned potential PET-OMat, screening and relaxations of candidate slabs, 4 runs: from 23 s (at most 96 atoms, 1 face) to 4.1 min (at most 96 atoms, 12 faces) on 16 vCPUs, summing to 8.8 min.", "r²SCAN relaxation in a fixed cell, 3 runs (spin-polarised, cell with vacuum): from 44 s (22 atoms, 100 k-points, 9 steps) to 3.8 min (33 atoms, 40 k-points, 7 steps) on 16 vCPUs, summing to 7.4 min.", "r²SCAN single point, 5 runs (spin-polarised): from 48 s (22 atoms, 225 k-points, cell with vacuum) to 6.0 min (33 atoms, 90 k-points, cell with vacuum) on 16 vCPUs, summing to 14 min.", "r²SCAN single point (11 atoms, 1,575 k-points, spin-polarised): 3.1 min on 4 vCPUs (Intel Xeon 6975P-C).", "Together these used 8.2 vCPU-hours.", "These runs were for 3 cuts of its faces together."]}}